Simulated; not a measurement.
{"material": "Zn(0001) on WO₃(001) (monoclinic tungsten trioxide structure)", "family": "metal films on ceramics with which they would react", "design": {"metal": "Zn(0001)", "substrate": "WO3(001)"}, "interface": "Zn(0001) on WO₃(001) (monoclinic tungsten trioxide structure)", "metal_structure": "hcp", "model": "A clean film on a clean face, at 0 K. It is strained to a common cell with at least six of its atoms to a layer, and never to a smaller one or a multiple of that, even where the two lattices match, so it usually meets the face at many different sites. The work of adhesion is the work to part them, or twice the metal's surface energy if that is less. The contact angle follows from it by the Young–Dupré equation.", "method": "r²SCAN+rVV10 with PAW at 450 eV, in the DFT code. The learned potential PET-MAD searched for the face's reconstruction and the film's placing, and DFT relaxed the lowest that it found, with the ceramic's lower half held and the film's outer layers rigid. There is no dipole correction. Each material's crystal and surface energy, and an insulator's band edges, were calculated once beforehand, and aren't among this design's timed runs.", "check_against_measurements": {"summary": "This method failed its check. On 45 pairs that would react, changes in the work of adhesion were 1.3 J/m² from those of liquid drops, mostly read at second hand, where 0.45 was allowed and predicting none gives 0.94. Under half of the large changes had the right sign. The drops' works were divided by 0.78, for temperature. A real drop lies on the products of its reaction, while this film lies on the unreacted crystal. The angle was not scored, and the height and any barrier are unchecked.", "properties": {}}, "known_limit": "The work to part is the strained film's, while the metal's surface energy is the unstrained one. The contact angle, the cap on the work of adhesion and any interface energy therefore mix the two, and may be biased where the strain changes the film's area by over 5%, as it does in this cell. The size of that bias wasn't calculated.", "warnings": ["A barrier below about 1 eV may be no barrier at all, since r²SCAN's Fermi level stops near its own conduction edge, which lies up to 0.8 eV below HSE06's.", "There is no Hubbard U, and no spin unless the metal is a magnet, so electrons that pass to the oxide's cations are poorly described."], "work_of_adhesion_J_per_m2": 0.57, "work_to_part_J_per_m2": 0.57, "work_to_part_before_sides_relax_J_per_m2": 0.76, "work_to_part_by_PET_MAD_J_per_m2": 0.4, "given_back_as_sides_relax_J_per_m2": {"film": 0.05, "ceramic": 0.13}, "contact_angle_degrees": 91, "metal_surface_energy_J_per_m2": 0.58, "ceramic_surface_energy_mean_of_both_faces_J_per_m2": 0.64, "first_layer_above_highest_ceramic_atom_angstrom": 2.18, "first_layer_to_nearest_ceramic_atom": {"Zn–O": {"least_angstrom": 2.02, "mean_angstrom": 3.06, "film_atoms": 17, "film_atoms_near_the_least": 4, "near_means_within_angstrom": 0.35}, "Zn–W": {"least_angstrom": 3.69, "mean_angstrom": 4.44, "film_atoms": 17, "film_atoms_near_the_least": 4, "near_means_within_angstrom": 0.35}}, "in_the_top_angstrom_of_a_cell_of_the_bare_face": "2 O", "area_angstrom2": 108.2, "film_principal_strains": [0.0592, 0.0124], "angle_as_laid_between_film_shortest_in_plane_bond_and_face_shortest_repeat_degrees": 18.8, "k_mesh": [4, 2, 1], "electron_barrier_with_HSE06_edges_eV": 0.37, "ceramic_HSE06_gap_on_its_mesh_eV": 3.1, "barrier_range_over_the_middle_atoms_eV": 0.39, "barrier_definition": "The bulk's HSE06 conduction edge, lined up on the electrostatic potential at the slab's middle atoms, less the slab's r²SCAN+rVV10 Fermi level. The range is the span of those atoms' line-ups. That span is between single sites of a thin, relaxed slab, and isn't the mean's error. In 173 test designs the innermost atoms alone moved the mean by at most about 0.25 eV.", "bulk_HSE06_and_r2SCAN_edges_seconds_on_16_CPUs": 1172, "crystals": ["WO₃ is indexed in P21/c, with a = 7.277 Å, b = 7.432 Å, c = 10.402 Å, β = 132.9°, as DFT relaxed it. It started from the Crystallography Open Database's entry 2106382, which PET-MAD relaxed first."], "structure_relaxed_by_PET_MAD": {"cell_angstrom": [[7.277, 0.0, 0.0], [0.0, 14.865, 0.0], [0.0, 0.0, 36.287]], "elements": ["O", "O", "O", "O", "O", "O", "O", "O", "O", "O", "W", "W", "W", "W", "O", "O", "O", "O", "W", "W", "W", "W", "O", "O", "O", "O", "O", "O", "O", "O", "O", "O", "O", "O", "O", "O", "O", "O", "O", "O", "O", "O", "W", "W", "W", "W", "O", "O", "O", "O", "W", "W", "W", "W", "O", "O", "O", "O", "O", "O", "O", "O", "O", "O", "O", "O", "O", "O", "O", "O", "O", "O", "O", "O", "W", "W", "W", "W", "O", "O", "O", "O", "W", "W", "W", "W", "O", "O", "O", "O", "O", "O", "O", "O", "O", "O", "O", "O", "O", "O", "O", "O", "O", "O", "O", "O", "W", "W", "W", "W", "O", "O", "O", "O", "W", "W", "W", "W", "O", "O", "O", "O", "O", "O", "O", "O", "O", "O", "Zn", "Zn", "Zn", "Zn", "Zn", "Zn", "Zn", "Zn", "Zn", "Zn", "Zn", "Zn", "Zn", "Zn", "Zn", "Zn", "Zn", "Zn", "Zn", "Zn", "Zn", "Zn", "Zn", "Zn", "Zn", "Zn", "Zn", "Zn", "Zn", "Zn", "Zn", "Zn", "Zn", "Zn", "Zn", "Zn", "Zn", "Zn", "Zn", "Zn", "Zn", "Zn", "Zn", "Zn", "Zn", "Zn", "Zn", "Zn", "Zn", "Zn", "Zn", "Zn", "Zn", "Zn", "Zn", "Zn", "Zn", "Zn", "Zn", "Zn", "Zn", "Zn", "Zn", "Zn", "Zn", "Zn", "Zn", "Zn"], "positions_angstrom": [[2.496, 3.862, 5.516], [2.496, 11.294, 5.516], [5.544, 0.292, 5.5], [5.544, 7.724, 5.5], [6.014, 5.604, 7.262], [6.014, 13.036, 7.262], [0.443, 0.199, 7.166], [0.443, 7.631, 7.166], [0.349, 3.53, 7.195], [0.349, 10.962, 7.195], [5.916, 3.893, 7.898], [5.916, 11.325, 7.898], [2.147, 7.356, 7.901], [2.147, 14.789, 7.901], [2.436, 1.771, 7.266], [2.436, 9.203, 7.266], [1.993, 5.554, 7.687], [1.993, 12.986, 7.687], [2.249, 3.606, 7.164], [2.249, 11.038, 7.164], [5.81, 0.164, 7.158], [5.81, 7.596, 7.158], [4.001, 7.247, 7.718], [4.001, 14.679, 7.718], [4.058, 3.915, 7.767], [4.058, 11.347, 7.767], [5.695, 1.956, 7.661], [5.695, 9.389, 7.661], [6.216, 4.09, 9.584], [6.216, 11.522, 9.584], [1.895, 0.189, 9.588], [1.895, 7.621, 9.588], [6.154, 7.292, 9.467], [6.154, 14.724, 9.467], [1.942, 3.378, 9.484], [1.942, 10.81, 9.484], [2.492, 5.518, 11.187], [2.492, 12.951, 11.187], [4.108, 3.466, 11.165], [4.108, 10.898, 11.165], [4.07, 0.284, 11.188], [4.07, 7.716, 11.188], [2.287, 7.246, 11.736], [2.287, 14.679, 11.736], [5.888, 3.876, 11.767], [5.888, 11.308, 11.767], [6.212, 1.935, 11.24], [6.212, 9.367, 11.24], [5.605, 5.664, 11.728], [5.605, 13.096, 11.728], [5.929, 0.155, 11.164], [5.929, 7.587, 11.164], [2.243, 3.537, 11.184], [2.243, 10.969, 11.184], [0.48, 4.001, 11.773], [0.48, 11.433, 11.773], [0.415, 7.172, 11.783], [0.415, 14.605, 11.783], [2.046, 1.812, 11.741], [2.046, 9.245, 11.741], [2.609, 7.055, 13.41], [2.609, 14.488, 13.41], [5.633, 3.508, 13.427], [5.633, 10.941, 13.427], [2.61, 3.924, 13.506], [2.61, 11.356, 13.506], [5.634, 0.377, 13.523], [5.634, 7.81, 13.523], [6.155, 5.587, 15.235], [6.148, 13.018, 15.234], [0.563, 0.199, 15.147], [0.57, 7.631, 15.132], [0.468, 3.45, 15.158], [0.464, 10.883, 15.146], [5.966, 3.856, 15.747], [5.96, 11.286, 15.741], [2.349, 7.269, 15.75], [2.341, 14.701, 15.76], [2.599, 1.756, 15.228], [2.602, 9.193, 15.232], [2.07, 5.489, 15.701], [2.066, 12.921, 15.7], [2.323, 3.55, 15.149], [2.317, 10.985, 15.149], [5.981, 0.158, 15.177], [5.99, 7.59, 15.176], [4.188, 7.162, 15.772], [4.18, 14.596, 15.768], [4.123, 3.902, 15.792], [4.117, 11.331, 15.8], [5.792, 1.878, 15.764], [5.795, 9.307, 15.764], [6.277, 3.991, 17.483], [6.284, 11.41, 17.476], [2.089, 0.115, 17.49], [2.089, 7.564, 17.476], [6.44, 7.189, 17.344], [6.386, 14.622, 17.337], [1.976, 3.344, 17.334], [1.927, 10.795, 17.35], [2.419, 5.497, 19.166], [2.404, 12.924, 19.244], [4.164, 3.616, 19.161], [4.153, 11.047, 19.057], [4.222, 0.069, 19.174], [4.241, 7.499, 19.065], [2.42, 7.317, 19.618], [2.387, 14.755, 19.652], [5.997, 3.766, 19.649], [5.974, 11.198, 19.631], [6.142, 1.856, 19.196], [6.145, 9.274, 19.232], [5.898, 5.629, 19.657], [5.891, 13.053, 19.612], [6.076, 0.021, 19.001], [6.097, 7.444, 19.002], [2.306, 3.583, 18.998], [2.295, 11.011, 19.009], [0.613, 3.8, 19.77], [0.586, 11.208, 19.8], [0.531, 7.328, 19.804], [0.492, 14.767, 19.792], [2.313, 1.836, 19.632], [2.338, 9.27, 19.652], [2.832, 7.104, 21.314], [2.65, 14.61, 21.384], [5.758, 3.486, 21.369], [5.573, 10.98, 21.33], [6.341, 18.175, 23.25], [8.403, 19.92, 23.832], [6.805, 15.588, 23.829], [8.902, 17.312, 23.817], [10.978, 19.101, 23.85], [7.3, 12.962, 23.834], [9.331, 14.698, 23.264], [11.503, 16.447, 23.878], [7.68, 10.306, 23.815], [9.849, 12.072, 23.864], [4.725, 13.778, 23.867], [5.846, 5.96, 23.796], [8.032, 7.684, 23.817], [10.25, 9.457, 23.837], [5.054, 11.206, 23.215], [10.612, 6.793, 23.195], [5.473, 8.567, 23.861], [5.848, 16.743, 26.14], [7.948, 18.472, 26.148], [6.284, 14.112, 26.15], [8.413, 15.846, 26.1], [10.525, 17.607, 26.163], [6.654, 11.48, 26.056], [8.85, 13.249, 26.138], [10.946, 14.967, 26.084], [7.101, 8.864, 26.162], [9.261, 10.614, 26.159], [11.41, 12.344, 26.159], [5.403, 19.324, 26.012], [7.509, 6.231, 26.15], [9.685, 7.968, 26.042], [4.545, 9.746, 26.134], [10.097, 20.251, 26.15], [4.934, 7.098, 26.16], [6.369, 18.186, 28.417], [8.51, 19.935, 28.417], [6.798, 15.563, 28.417], [8.938, 17.312, 28.417], [11.078, 19.06, 28.417], [7.226, 12.94, 28.417], [9.366, 14.688, 28.417], [11.506, 16.437, 28.417], [7.654, 10.316, 28.417], [9.794, 12.065, 28.417], [4.657, 13.814, 28.417], [5.941, 5.944, 28.417], [8.082, 7.693, 28.417], [10.222, 9.442, 28.417], [5.085, 11.191, 28.417], [10.65, 6.819, 28.417], [5.513, 8.568, 28.417], [5.799, 16.729, 30.787], [7.939, 18.477, 30.787], [6.227, 14.106, 30.787], [8.367, 15.854, 30.787], [10.507, 17.603, 30.787], [6.655, 11.482, 30.787], [8.795, 13.231, 30.787], [10.935, 14.98, 30.787], [7.083, 8.859, 30.787], [9.223, 10.608, 30.787], [11.363, 12.357, 30.787], [5.371, 19.352, 30.787], [7.511, 6.236, 30.787], [9.651, 7.985, 30.787], [4.515, 9.734, 30.787], [10.079, 20.226, 30.787], [4.943, 7.11, 30.787]]}, "structure_relaxed_by_DFT": {"cell_angstrom": [[7.277, 0.0, 0.0], [0.0, 14.865, 0.0], [0.0, 0.0, 36.287]], "elements": ["O", "O", "O", "O", "O", "O", "O", "O", "O", "O", "W", "W", "W", "W", "O", "O", "O", "O", "W", "W", "W", "W", "O", "O", "O", "O", "O", "O", "O", "O", "O", "O", "O", "O", "O", "O", "O", "O", "O", "O", "O", "O", "W", "W", "W", "W", "O", "O", "O", "O", "W", "W", "W", "W", "O", "O", "O", "O", "O", "O", "O", "O", "O", "O", "O", "O", "O", "O", "O", "O", "O", "O", "O", "O", "W", "W", "W", "W", "O", "O", "O", "O", "W", "W", "W", "W", "O", "O", "O", "O", "O", "O", "O", "O", "O", "O", "O", "O", "O", "O", "O", "O", "O", "O", "O", "O", "W", "W", "W", "W", "O", "O", "O", "O", "W", "W", "W", "W", "O", "O", "O", "O", "O", "O", "O", "O", "O", "O", "Zn", "Zn", "Zn", "Zn", "Zn", "Zn", "Zn", "Zn", "Zn", "Zn", "Zn", "Zn", "Zn", "Zn", "Zn", "Zn", "Zn", "Zn", "Zn", "Zn", "Zn", "Zn", "Zn", "Zn", "Zn", "Zn", "Zn", "Zn", "Zn", "Zn", "Zn", "Zn", "Zn", "Zn", "Zn", "Zn", "Zn", "Zn", "Zn", "Zn", "Zn", "Zn", "Zn", "Zn", "Zn", "Zn", "Zn", "Zn", "Zn", "Zn", "Zn", "Zn", "Zn", "Zn", "Zn", "Zn", "Zn", "Zn", "Zn", "Zn", "Zn", "Zn", "Zn", "Zn", "Zn", "Zn", "Zn", "Zn"], "positions_angstrom": [[2.496, 3.862, 5.516], [2.496, 11.294, 5.516], [5.544, 0.292, 5.5], [5.544, 7.724, 5.5], [6.014, 5.604, 7.262], [6.014, 13.036, 7.262], [0.443, 0.199, 7.166], [0.443, 7.631, 7.166], [0.349, 3.53, 7.195], [0.349, 10.962, 7.195], [5.916, 3.893, 7.898], [5.916, 11.325, 7.898], [2.147, 7.356, 7.901], [2.147, 14.789, 7.901], [2.436, 1.771, 7.266], [2.436, 9.203, 7.266], [1.993, 5.554, 7.687], [1.993, 12.986, 7.687], [2.249, 3.606, 7.164], [2.249, 11.038, 7.164], [5.81, 0.164, 7.158], [5.81, 7.596, 7.158], [4.001, 7.247, 7.718], [4.001, 14.679, 7.718], [4.058, 3.915, 7.767], [4.058, 11.347, 7.767], [5.695, 1.956, 7.661], [5.695, 9.389, 7.661], [6.216, 4.09, 9.584], [6.216, 11.522, 9.584], [1.895, 0.189, 9.588], [1.895, 7.621, 9.588], [6.154, 7.292, 9.467], [6.154, 14.724, 9.467], [1.942, 3.378, 9.484], [1.942, 10.81, 9.484], [2.492, 5.518, 11.187], [2.492, 12.951, 11.187], [4.108, 3.466, 11.165], [4.108, 10.898, 11.165], [4.07, 0.284, 11.188], [4.07, 7.716, 11.188], [2.287, 7.246, 11.736], [2.287, 14.679, 11.736], [5.888, 3.876, 11.767], [5.888, 11.308, 11.767], [6.212, 1.935, 11.24], [6.212, 9.367, 11.24], [5.605, 5.664, 11.728], [5.605, 13.096, 11.728], [5.929, 0.155, 11.164], [5.929, 7.587, 11.164], [2.243, 3.537, 11.184], [2.243, 10.969, 11.184], [0.48, 4.001, 11.773], [0.48, 11.433, 11.773], [0.415, 7.172, 11.783], [0.415, 14.605, 11.783], [2.046, 1.812, 11.741], [2.046, 9.245, 11.741], [2.609, 7.055, 13.41], [2.609, 14.488, 13.41], [5.633, 3.508, 13.427], [5.633, 10.941, 13.427], [2.61, 3.924, 13.506], [2.61, 11.356, 13.506], [5.634, 0.377, 13.523], [5.634, 7.81, 13.523], [6.172, 5.598, 15.224], [6.165, 13.029, 15.225], [0.551, 0.243, 15.154], [0.559, 7.676, 15.135], [0.479, 3.457, 15.162], [0.474, 10.889, 15.148], [5.989, 3.831, 15.764], [5.984, 11.26, 15.759], [2.322, 7.316, 15.769], [2.313, 14.747, 15.779], [2.61, 1.783, 15.25], [2.611, 9.22, 15.252], [2.051, 5.52, 15.684], [2.046, 12.951, 15.68], [2.347, 3.595, 15.167], [2.34, 11.031, 15.166], [5.958, 0.129, 15.184], [5.968, 7.56, 15.182], [4.173, 7.172, 15.771], [4.164, 14.604, 15.764], [4.131, 3.95, 15.784], [4.125, 11.378, 15.794], [5.767, 1.893, 15.751], [5.771, 9.321, 15.752], [6.291, 3.982, 17.488], [6.299, 11.4, 17.482], [2.074, 0.136, 17.503], [2.071, 7.586, 17.49], [6.427, 7.212, 17.343], [6.363, 14.65, 17.34], [1.998, 3.399, 17.342], [1.945, 10.854, 17.354], [2.504, 5.509, 19.199], [2.486, 12.937, 19.28], [4.172, 3.533, 19.196], [4.159, 10.97, 19.083], [4.223, 0.145, 19.217], [4.244, 7.568, 19.082], [2.431, 7.369, 19.651], [2.389, 14.805, 19.696], [6.002, 3.728, 19.686], [5.97, 11.16, 19.664], [6.207, 1.848, 19.265], [6.201, 9.263, 19.306], [5.84, 5.616, 19.632], [5.827, 13.04, 19.583], [6.072, -0.009, 19.019], [6.101, 7.414, 19.016], [2.316, 3.631, 19.013], [2.297, 11.063, 19.021], [0.612, 3.866, 19.772], [0.582, 11.274, 19.8], [0.542, 7.255, 19.798], [0.498, 14.692, 19.789], [2.24, 1.851, 19.646], [2.271, 9.285, 19.664], [2.827, 7.156, 21.336], [2.631, 14.653, 21.413], [5.783, 3.528, 21.403], [5.6, 11.015, 21.362], [6.36, 18.197, 23.341], [8.449, 19.957, 23.674], [6.802, 15.584, 23.642], [8.924, 17.346, 23.645], [11.005, 19.098, 23.692], [7.279, 12.978, 23.664], [9.38, 14.716, 23.369], [11.506, 16.468, 23.719], [7.698, 10.327, 23.668], [9.816, 12.073, 23.682], [4.722, 13.824, 23.701], [5.893, 5.989, 23.671], [8.019, 7.714, 23.667], [10.239, 9.482, 23.687], [5.066, 11.22, 23.299], [10.618, 6.816, 23.264], [5.478, 8.576, 23.705], [5.816, 16.75, 25.947], [7.932, 18.485, 25.952], [6.246, 14.126, 25.985], [8.375, 15.864, 25.938], [10.496, 17.621, 25.987], [6.636, 11.496, 25.889], [8.814, 13.254, 25.954], [10.924, 14.981, 25.906], [7.075, 8.874, 25.984], [9.232, 10.629, 25.987], [11.378, 12.361, 25.97], [5.371, 19.351, 25.892], [7.488, 6.249, 25.983], [9.658, 7.983, 25.888], [4.518, 9.76, 25.959], [10.064, 20.251, 25.965], [4.918, 7.118, 25.975], [6.362, 18.199, 28.227], [8.502, 19.948, 28.227], [6.79, 15.576, 28.227], [8.93, 17.324, 28.227], [11.071, 19.073, 28.227], [7.218, 12.952, 28.227], [9.358, 14.701, 28.227], [11.499, 16.45, 28.227], [7.646, 10.329, 28.227], [9.786, 12.078, 28.227], [4.65, 13.827, 28.227], [5.934, 5.957, 28.227], [8.074, 7.706, 28.227], [10.215, 9.455, 28.227], [5.078, 11.204, 28.227], [10.643, 6.832, 28.227], [5.506, 8.58, 28.227], [5.792, 16.742, 30.597], [7.932, 18.49, 30.597], [6.22, 14.118, 30.597], [8.36, 15.867, 30.597], [10.5, 17.616, 30.597], [6.648, 11.495, 30.597], [8.788, 13.244, 30.597], [10.928, 14.993, 30.597], [7.076, 8.872, 30.597], [9.216, 10.621, 30.597], [11.356, 12.37, 30.597], [5.364, 19.365, 30.597], [7.504, 6.249, 30.597], [9.644, 7.998, 30.597], [4.507, 9.746, 30.597], [10.072, 20.239, 30.597], [4.935, 7.123, 30.597]]}, "notes_on_the_results": {"warnings": ["By PET-MAD's energies of known phases, these two would react, by 0.12 eV an atom. This is their contact before any new phase has grown."]}, "run_times": ["search of a film's placings with PET-MAD (196 atoms): 215 s on 16 vCPUs (AMD EPYC).", "r²SCAN+rVV10 relaxation of a slab, 5 runs (68 to 196 atoms): 57 to 1,254 s each on 16 vCPUs (AMD EPYC, Intel Xeon).", "r²SCAN+rVV10 levels of a slab (196 atoms): 301 s on 16 vCPUs (Intel Xeon)."]}